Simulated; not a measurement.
{"formula": "Ba5SrZn4", "space_group": "P4/mmm", "property": "orbital make-up of the electronic states", "method": {"name": "r²SCAN, with Löwdin's projections of the states", "program": "our DFT code", "known_error": "In our tests on 61 crystals, our DFT code and VASP agreed within 0.05 eV on a centre and 1 point on a share nine times in ten, but another choice of orbitals often changes a share by 10 to 60% of itself, and typically moves a centre by 0.1 eV, or by 0.3 for an early metal's d and 0.7 for a metal's p."}, "notes": ["Our DFT code projects the states on free atoms' orbitals, made orthogonal by Löwdin's method, and our own script averages over energy, so counts and shares are approximate.", "A shell's centre is the mean energy of the middle 80% of its filled states, over all its element's atoms, and its marks are the means around their 10% and 90% points. Its count includes its share of the bonds, so a formally empty shell has one too.", "In our tests against measurement (in arXiv:1505.05245 and arXiv:2007.11150), r²SCAN put the d states of Zn and Cd 1.6 to 3.2 eV too high.", "Energies are from the Fermi level, and states are counted down to −17 eV. A shell may have gaps between its marks, so its centre is a mean and needn't be a level. Weight in a distant band can pull a mark far out, and the centre too.", "Densities of states are of both spins, and are converged to about 5%, except beside narrow peaks and in dips. Those at the Fermi level are averaged over about 0.1 eV, so beside a steep edge they take in its tail.", "The rest of the states lies in shells that aren't named, such as most elements' outer s, or in no orbital, as between the atoms. Most metals' empty p shells aren't projected on, so their neighbours' counts and shares take in part of that weight.", "The empty d shells of Ba and Sr are projected on for the shares, and not for the counts.", "The d shells of Ba and Sr are wide enough to take in part of the neighbours' states, so their weight at the Fermi level can be too high.", "These states are calculated without spin–orbit coupling, which would split Ba 5p."], "values": {"filled_shells": {"Ba 5p": {"electrons_per_atom": 6.0, "centre_eV": -14.2, "lower_mark_eV": -14.5, "upper_mark_eV": -13.9}, "Zn 3d": {"electrons_per_atom": 10.0, "centre_eV": -7.18, "lower_mark_eV": -7.2, "upper_mark_eV": -7.1}}, "states_at_the_fermi_level_per_eV_per_atom": 0.79, "mean_states_per_eV_per_atom_in_ranges_from_the_fermi_level": {"−1.5 to 0 eV": 0.72, "−0.3 to 0 eV": 1.04, "0 to 0.3 eV": 0.72, "0 to 1.5 eV": 0.95}, "shares_at_the_fermi_level_percent": {"Ba 5d": 60, "Sr 4d": 9, "the rest": 31}, "states_at_the_fermi_level_per_eV_per_atom_of_its_element": {"Ba 5d": 0.94, "Sr 4d": 0.75, "Zn 3d": 0.005}}, "structure": {"cell": {"a": 4.107, "c": 23.107}, "sites": [["Ba", "1a", 0, 0, 0], ["Ba", "2g", 0, 0, 0.1767], ["Ba", "2g", 0, 0, 0.3487], ["Sr", "1d", 0.5, 0.5, 0.5], ["Zn", "2h", 0.5, 0.5, 0.0874], ["Zn", "2h", 0.5, 0.5, 0.2665]], "relaxed_in": "r²SCAN", "starting_structure": "a calculated one from the Alexandria database"}, "ground_state": {"method": "r²SCAN", "program": "our DFT code", "energy_above_hull_meV_per_atom": 36, "magnetic_order": "none"}, "notes_on_the_results": {"notes": ["Within 1.5 eV of the Fermi level the density of states, per eV and atom and averaged over about 0.1 eV, is highest (1.25) at +0.80 eV. Within 1.5 eV of the Fermi level it is lowest (0.19) at −1.45 eV."]}, "run_times": {"this_property": ["Our DFT code, r²SCAN single point with density of states, 2 runs (10 atoms, 243 k-points, 768-point k-mesh for the density of states): 18 to 24 s each on 16 vCPUs (AMD EPYC).", "Of these, the runs added for the analysis of the shells (methods run: r²SCAN) used 6.4 vCPU-minutes.", "Of these, the runs added for the analysis of the Fermi level (methods run: r²SCAN) used 4.8 vCPU-minutes.", "A calculation may also rest on runs that weren't added for it."]}}